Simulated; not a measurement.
{"formula": "Cu2GaAlS4", "space_group": "I-4", "property": "electronic permittivity and Born charges", "method": {"name": "HSE06 perturbation theory, with the ions held, on the structure from r²SCAN", "program": "dft", "known_error": "In our tests of HSE06 on 19 crystals without moments, the electronic permittivity was typically 2% from the measured one, and at worst 35% too low."}, "notes": ["The indices and the reflectance, at normal incidence, hold well below the gap and above the vibrations, and the polarisability is by Clausius and Mossotti's relation. A single permittivity is a mean over directions, and the single index and the reflectance follow from the mean electronic permittivity. The principal indices are listed lowest first, and the birefringence is their spread.", "Tensors have x along a and y in the plane of a and b, and a Born tensor is that of the atom at its site's listed position, with a row for each direction of the field. An element's sites are numbered in the structure's order.", "The structure's stability wasn't tested in HSE06.", "The remaining notes are on the crystal's structure and ground state.", "r²SCAN puts Cu's and Ag's filled d levels too high, so such a compound's gap is typically 0.6 to 1.1 eV too narrow, and can close."], "values": {"electronic_permittivity": 5.89, "refractive_index": 2.43, "principal_refractive_indices": [2.421, 2.43, 2.43], "birefringence": 0.009, "reflectance_below_the_gap": 0.173, "electronic_polarisability_Å3_per_formula_unit": 21.9, "electronic_permittivity_tensor": [[5.91, 0, 0], [0, 5.91, 0], [0, 0, 5.86]], "born_charges_e": [{"site": "Cu1", "mean": 0.7, "tensor": [[0.72, -0.06, 0], [0.06, 0.72, 0], [0, 0, 0.67]]}, {"site": "Cu2", "mean": 0.71, "tensor": [[0.72, 0.07, 0], [-0.07, 0.72, 0], [0, 0, 0.67]]}, {"site": "Ga", "mean": 2.74, "tensor": [[2.7, -0.01, 0], [0.01, 2.7, 0], [0, 0, 2.83]]}, {"site": "Al", "mean": 2.65, "tensor": [[2.58, 0.24, 0], [-0.24, 2.58, 0], [0, 0, 2.79]]}, {"site": "S", "mean": -1.7, "tensor": [[-1.55, -0.08, -0.01], [0.04, -1.81, -0.64], [0.06, -0.6, -1.74]]}]}, "structure": {"cell": {"a": 5.308, "c": 10.49}, "sites": [["Cu", "2a", 0, 0, 0], ["Cu", "2c", 0, 0.5, 0.25], ["Ga", "2b", 0, 0, 0.5], ["Al", "2d", 0, 0.5, 0.75], ["S", "8g", 0.2465, 0.252, 0.626]], "relaxed_in": "r²SCAN", "starting_structure": "a calculated one from the Materials Project"}, "ground_state": {"method": "r²SCAN", "program": "dft", "energy_above_hull_meV_per_atom": 1, "magnetic_order": "none"}, "run_times": {"this_property": ["HSE06 single point (8 atoms, 32 k-points): 24 s on 16 vCPUs (Intel Xeon).", "HSE06 DFPT permittivity and Born charges with their ground state, 2 runs (8 atoms): 2.5 min (32 k-points) and 22 min (128 k-points) on 16 vCPUs.", "Together these used 6.6 vCPU-hours."]}}